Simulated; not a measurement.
{"formula": "Ti3Nb3Sb2", "space_group": "Pmm2", "property": "plasma frequency and Fermi velocity", "method": {"name": "r²SCAN", "program": "The DFT code and BoltzTraP2 26.3.1", "known_error": "In our tests on 28 metals, its plasma frequencies missed the measured ones by 13% in the median and were mostly too high, most of all in the magnets Fe and FeSn, at 1.7 and 2.6 times the measured."}, "notes": ["BoltzTraP2 interpolated the bands from 819 irreducible k-points. The sums over the Fermi surface are at 300 K, without spin–orbit coupling. The plasma frequency is Drude's, unscreened. All electrons are taken to have one mean free path λ, which isn't calculated. Correlations that make electrons heavier are left out.", "These are the figures of the magnetic order that is given, and can change much with that order."], "caution": "The crystal's structure or ground state is in some doubt; see the notes after the results.", "structure": {"cell": {"a": 5.27, "b": 5.251, "c": 5.218}, "sites": [["Ti", "1a", 0, 0, 0], ["Ti", "2f", 0.2514, 0.5, 0.256], ["Nb", "1a", 0, 0, 0.4973], ["Nb", "2h", 0.5, 0.2552, 0.744], ["Sb", "1b", 0, 0.5, 0.7562], ["Sb", "1c", 0.5, 0, 0.2435]], "relaxed_in": "r²SCAN", "starting_structure": "a calculated one from the Open Quantum Materials Database"}, "values": {"plasma_frequency_eV": 2.79, "rms_fermi_velocity_1e5_m_per_s": 2.14, "resistivity_times_mean_free_path_1e-16_ohm_m2": 15.0, "lowest_plasma_frequency_eV": 2.67, "highest_plasma_frequency_eV": 2.93, "resistivity_times_mean_free_path_along_best_axis_1e-16_ohm_m2": 14.2, "resistivity_times_mean_free_path_along_worst_axis_1e-16_ohm_m2": 15.6}, "ground_state": {"method": "r²SCAN", "program": "dft", "energy_above_hull_meV_per_atom": 23, "magnetic_order": "antiferromagnetic"}, "notes_on_the_results": {"notes": ["The plasma frequency is 2.93 eV along c, 2.76 along a and 2.67 along b, with a root mean square of 2.79. On their own k-mesh, these sums have 1.18 states per eV and atom at the Fermi level.", "The resistivity times λ is 14.2 × 10⁻¹⁶ Ω m² along c, 15.4 along a and 15.6 along b, with a harmonic mean of 15.0.", "The remaining notes are on the crystal's structure and ground state.", "Another structure of this formula, one from OQMD in space group R32, lies 19 meV per atom below the crystal.", "Only some starts reach its moments, and DFT often gives such a metal moments that the real one lacks, so this one's may not be real."]}, "run_times": {"this_property": ["r²SCAN single point with band energies, 8 runs (16 atoms, 320 k-points, spin-polarised): from 43 s (bands at 54 k-points) to 2.5 min (bands at 320 k-points) on 16 vCPUs (AMD EPYC), summing to 14 min.", "BoltzTraP2, band interpolation and Boltzmann transport, 4 runs (16 atoms, 28 bands): from 4 s (317 irreducible k-points) to 8 s (819 irreducible k-points) on 4 vCPUs (AMD EPYC), summing to 23 s.", "Together these used 3.8 vCPU-hours."]}}